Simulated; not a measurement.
{"film": "amorphous InGaZnO₄ of low density (5.53 g/cm³)", "defect": "one added F", "series": "Added F atoms in amorphous InGaZnO₄ of low density (5.53 g/cm³), from site to site", "method": "Plane-wave PAW DFT in our DFT code, at the one k-point (¼, ¼, ¼) and at the film's own fixed lattice. r²SCAN found the structures, with the middle of a smooth cutoff at 330 eV in the searches and then at 540 eV. HSE06, DD-PBE0 and HISS are single points at those structures, at 510 eV. DD-PBE0 has 1/ε∞ = 0.292 of exact exchange, by the film's calculated ε∞, and HISS is a double range-separated hybrid. An even number of electrons was relaxed without spin, and then tested for a lower magnetic state in r²SCAN, but not in the hybrids. \"HSE06, relaxed\" is no single point, but has each structure converged again in HSE06. At each charge DFT relaxed starting structures about the site. Where a first round of those gave a form of the wanted sort, with an even number of electrons, a learned potential proposed more. The lowest form of that sort was taken, which needn't be the lowest in the cell. Where hops were searched, it then settled, step by step, into any lower minimum that it reaches with its charge kept, either over less than 0.2 eV or, if that minimum is no hop away, by a way no higher than its lowest hop. The film wasn't annealed about it. Only the ion F⁻ was searched, between the film's atoms or in the place of an O that it pushes out. The first starts lay within about 3.5 Å of the chosen O, and were followed wherever they relaxed to. A formation energy has the Fermi level at the same method's conduction edge, counts F from ½F₂ at rest, and has Kumagai and Oba's correction for a charge's images. The edges are from a 2×2×2 mesh through Γ. Electrons that spread over more than a quarter of the atoms are the band's, and give no value. Atoms' charges and spins, lengths and harmonic wavenumbers are r²SCAN's, the last with all but the defect's own atoms held. A free energy adds the ideal gases, those atoms' modes and an O₂'s spin states, less the chosen O's three modes for each O of the film that those atoms include or replace, and no other change in the film's vibrations or edges. To see whether the glass itself had relaxed, each of r²SCAN's forms was undone and relaxed, which can miss a gain. A form one hop away wasn't, and may include one. It's the end of a hop that was recorded, and others may end lower. In, Ga and Zn count as bonded to O, F or N within 2.65, 2.35 and 2.5 Å, and to Cl within 0.35 more. Two anions are bonded within 2.1 Å, or 2.3 with Cl. A metal's count of O leaves out an added O₂. Its bond to O is broken or made if it passes that length by 0.15 Å on both sides. Coordinates are in Å from the middle of the defect's anions, or from the O that has most of a lone hole, as are a form's distances to the chosen site and to other forms. The film's change leaves out any atom that is added or taken out, with its bonds.", "film's_making": "The film is modelled by 8 cubic, periodic and stoichiometric cells of 168 atoms, with no surface and no hydrogen of their own. A learned potential cooled each from a melt, at 10 K/ps from 1,900 to 700 K, in a swollen box that it then released, which left it less dense, with wider voids. r²SCAN relaxed the cells to zero pressure, though a cube keeps a shear stress of about 1 GPa, and aged them: it put a vacancy (neutral, and +2) or a proton at each O, or a hydride beside each metal atom, relaxed, undid that and relaxed again, and kept any form that was over 0.04 eV lower with no O–O or metal–metal bond. A wider search can still find lower ones. A sputtered or ALD film isn't made so, and its structure may differ.", "known_errors": "At 30 sites of ten such defects in three compositions, r²SCAN's search was repeated with up to twice the starts and other random shakes. Of their 55 forms, 51 kept their energy within 0.05 eV. The other four differed by 0.3 to 0.5 eV (20 to 35% of r²SCAN's mean gap), two each way, so a search can miss a lower form. In cells four times as large, relaxed again in r²SCAN at the lower cutoff and with no new search, 55 formation energies moved by 0.13 eV, and 39 levels by 0.12 (root mean squares; both about 9% of that gap). Those of charged added O, of two holes and of two trapped electrons moved by up to 0.5. At the same structures, 16 r²SCAN levels differed in VASP by 0.04 eV, and 47 formation energies by 0.08 (root mean squares; 3 and 6% of that gap).", "lab_check": "No energy or level of this defect in an amorphous film was compared with a measurement, so those and their trends with composition are unchecked. In crystals, the enthalpies of making ZnF₂ and GaF₃ from their metals' oxides and F₂, with O₂ given off, were compared with measured ones, at 298 K and with r²SCAN's harmonic modes. HSE06's were 2.5% off (0.05 eV for each F; a root mean square), within our bar of 0.2 eV, r²SCAN's and DD-PBE0's 3%, and HISS's 6%. HSE06's gap of amorphous InGaZnO₄ is 21% under measured ones, and DD-PBE0's and HISS's are 8 to 9% over.", "cell": {"atoms": "In24 Ga24 Zn24 O96", "side_Å": 13.16, "film's_density_g/cm³": 5.53}, "site": "cell 4, site 86, an O that was chosen at random, apart from its cell's others", "cell's_gap_eV": {"r²SCAN": 1.46, "HSE06": 2.6, "DD-PBE0": 3.71, "HISS": 3.5, "HSE06, relaxed": 2.68}, "calculated_static_permittivity_in_the_correction": 11.0, "charges": [{"charge": "−1", "starting_structures": "54", "it_is": "a fluoride ion", "its_anions": [{"atom": "F", "its_metals_(and_how_many_O_each_has)": "Ga at 1.94 Å (4 O), In at 2.17 Å (5 O)", "Bader_charge_e": -0.79}], "from_the_chosen_site_Å": 6.61, "film's_change": {"furthest_move": "Zn by 0.91 Å", "move_over_0.5_Å": "1 Zn", "bonds_broken": "2 Zn–O", "bonds_made": "1 Zn–O"}, "atoms_within_3.5_Å_xyz": "F 0.00 0.00 0.00; Ga 1.01 1.43 -0.85; In -1.03 1.31 1.40; O 0.75 2.35 0.83; O -0.41 1.83 -2.02; O 2.50 0.39 -1.17; O -2.39 -0.17 1.76; O 2.39 -1.95 0.41; O -2.74 -1.08 -1.46; Ga 2.76 -1.42 -1.35; In 0.88 -3.14 0.99; O -2.17 2.67 0.18; O -0.40 0.73 3.34", "its_own_atoms'_wavenumbers_cm⁻¹": [384, 335, 174], "formation_energy_eV": {"r²SCAN": -3.58, "HSE06": -3.53, "DD-PBE0": -4.01, "HISS": -3.96, "HSE06, relaxed": -3.56}, "of_which_the_images'_correction_in_r²SCAN_eV": 0.11, "to_add_for_a_free_energy_eV": {"against": "1 bar of F₂", "100 °C": 0.33, "250 °C": 0.45}}], "note_on_the_runs": "A run of rough relaxations has up to four, with the time of all and the steps of the longest.", "run_times": ["rough r²SCAN relaxations of a search, in our DFT code, 16 runs (168 to 169 atoms): 91 to 1,028 s each on 4 vCPUs (AMD EPYC, Intel Xeon).", "relaxations with a learned potential, and not DFT (169 atoms): 7 s on one shared H100.", "r²SCAN relaxation and single point, in our DFT code, 2 runs (168 to 169 atoms): 310 to 398 s each on 8 vCPUs (AMD EPYC).", "single points in HSE06, DD-PBE0, HISS, with the search for lower states, in our DFT code (169 atoms): 48 s on one H100.", "HSE06 relaxation and single point, in our DFT code (169 atoms): 27 s on one H100.", "r²SCAN force constants by finite differences, in our DFT code, 2 runs (168 to 169 atoms): 283 to 579 s each on 8 vCPUs (AMD EPYC, Intel Xeon).", "the molecule F₂ in each method, with its modes, in our DFT code (2 atoms): 455 s on 8 vCPUs (Intel Xeon).", "rough r²SCAN relaxations of a search, in our DFT code (168 atoms): 70 s on 8 vCPUs (AMD EPYC).", "single points in HSE06, DD-PBE0, HISS, with the search for lower states, in our DFT code (168 atoms): 48 s on one H200.", "HSE06 relaxation and single point, in our DFT code (168 atoms): 26 s on one H200.", "single points in r²SCAN, HSE06, DD-PBE0, HISS, with the search for lower states, in our DFT code (168 atoms): 142 s on one H200.", "single points in HSE06, with the search for lower states, in our DFT code (168 atoms): 42 s on one H200."]}